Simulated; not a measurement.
{"formula": "La2ZnPtO6", "space_group": "P2_1/c", "property": "point defect", "of": {"defect": "Pt on Zn's site"}, "method": {"name": "r²SCAN supercell at one k-point, searched from several starting structures in PBEsol, relaxed in VASP, given its energies by single points in our DFT code, corrected for its size, and set against HSE06's band edges", "program": "VASP 6.6.1 for the supercells' structures, with our DFT code for their energies, our DFT code for the band edges and the permittivity, and pydefect 0.10.1 for the correction", "known_error": "This sort of defect wasn't checked systematically, but donors' levels deeper than 0.1 eV were 0.4 eV from measured ones on average, and anion vacancies' 0.6 eV; formation energies were 0.5 eV off for Schottky and Frenkel pairs, nearly all in halides, and a like calculation of neutral oxygen vacancies was 0.8 eV off. All those tests but the oxygen vacancies' had VASP's energies for the supercells, and not our DFT code's. The cells weren't relaxed again in our DFT code, which would usually change the energies only slightly. A capture's relaxation and emission peak are more sensitive to that."}, "notes": ["Charges from +4 to −2 were calculated, in a supercell of 80 atoms whose images lie 11.2 Å apart. There, at one mean-value k-point, away from Γ, VASP relaxed 23 defect structures with PBEsol, and then, with r²SCAN, the best at each charge that the defect held. A relaxation stops, often at its first step in the second functional, once it is predicted to gain under 4 meV more in the first or 8 meV in the second, and that gain is counted. One that runs out of steps may have up to 50 meV left. The size correction (after Kumagai and Oba) uses a static permittivity of 20 to 21 by axis.", "Where Pt has a partly filled d or f shell, its levels are less sure, since r²SCAN misplaces such a shell.", "The remaining notes are on the crystal's structure and ground state.", "The gap of an oxide of Zn, Cd, In or tetravalent Sn in r²SCAN is often half the real one."], "caution": "Some of these results are doubtful; see the notes after them.", "structure": {"cell": {"a": 5.591, "b": 5.7, "c": 9.703, "beta": 125.19}, "sites": [["La", "4e", 0.2607, 0.0494, 0.7495], ["Zn", "2a", 0, 0, 0], ["Pt", "2d", 0.5, 0, 0.5], ["O", "4e", 0.1648, 0.0213, 0.2525], ["O", "4e", 0.2553, 0.7037, 0.0464], ["O", "4e", 0.3462, 0.2106, 0.0475]], "relaxed_in": "r²SCAN", "starting_structure": "a calculated one from the Open Quantum Materials Database"}, "values": {"host_band_gap_eV": 3.35, "stable_charges": [2, 1, 0, -1], "further_charges_may_be_stable": true, "transition_levels": [{"charges": "+2/+1", "above_valence_band_eV": 1.86, "below_conduction_band_eV": 1.49}, {"charges": "+1/0", "above_valence_band_eV": 2.18, "below_conduction_band_eV": 1.17}, {"charges": "0/-1", "above_valence_band_eV": 2.82, "below_conduction_band_eV": 0.52}], "formation_energy_with_fermi_level_at_valence_band_top_eV": {"+2": -1.82, "+1": 0.04, "0": 2.21, "-1": 5.04}, "formation_energy_with_fermi_level_in_mid_gap_eV": 1.52, "growth_for_these_energies": {"favours_the_defect": "most", "chemical_potentials_from_elements_at_0_K_eV": {"Pt": -0.1, "Zn": -2.17}, "in_equilibrium_with": ["O₂ gas at 1000 K and 1 bar", "solid La₂Pt₂O₅ (structure by analogy)"]}, "opposite_growth": {"chemical_potentials_from_elements_at_0_K_eV": {"Pt": -0.7, "Zn": -2.17}, "in_equilibrium_with": ["O₂ gas at 1000 K and 1 bar", "solid ZnO from the Materials Project", "solid La₂O₃ from the Materials Project"], "adds_to_formation_energy_eV": 0.6}, "unpaired_electrons": {"+2": 0, "+1": 1, "0": 2, "-1": 1}, "capture_of_a_carrier": {"charge_before": 1, "captures": "hole", "zero_phonon_line_eV": 1.86, "relaxation_energy_eV": 0.63, "mean_phonon_energy_meV": 47, "huang_rhys_factor": 13.2, "classical_barrier_to_nonradiative_capture_eV": 0.61, "emission_peak_if_radiative_eV": 1.23, "emission_width_at_300_K_eV": 0.48}}, "ground_state": {"method": "r²SCAN", "program": "our DFT code", "energy_above_hull_meV_per_atom": 0, "magnetic_order": "none"}, "notes_on_the_results": {"notes": ["Aligned by the mean electrostatic potential, HSE06's valence-band top lies 0.87 eV below r²SCAN's, and its conduction-band bottom 0.42 eV above r²SCAN's, whose gap is 2.06 eV with the supercell's settings. These values leave out spin–orbit coupling, which narrows the ground state's gap by 0.10 eV. Unless it is said below, a deep level stays put while those edges move, so its depth changes by that edge's shift.", "The formation energies and levels are from single points in our DFT code with r²SCAN, at the same k-point, on the structures that VASP relaxed: the perfect cell's and the defect's at charges of +2, +1, 0, −1 and −2. The elements' energies are our DFT code's too, as the chemical potentials are. The structures, the spins, the orbitals that decide which states count and the relaxation that follows a capture are VASP's. So are r²SCAN's own gap and band edges above, and the energy by which the perfect crystal traps a carrier, which therefore compares only roughly with the energies here.", "At a charge of +2, it has 6 O at 2.05 Å, where Zn had 6 O at 2.07 to 2.09 Å. At a charge of +1, with one unpaired electron and 50% of the atoms' spin on one Pt, it has 6 O at 2.05 to 2.19 Å, where Zn had 6 O at 2.07 to 2.09 Å. At a charge of 0, with two unpaired electrons and 51% of the atoms' spin on one Pt, it has 6 O at 2.14 Å, where Zn had 6 O at 2.07 to 2.09 Å. At a charge of −1, with one unpaired electron and 43% of the atoms' spin on one Pt, it has 6 O at 2.12 to 2.20 Å, where Zn had 6 O at 2.07 to 2.09 Å. At a charge of −2, it has 6 O at 2.08 to 2.19 Å, where Zn had 6 O at 2.07 to 2.09 Å.", "At a charge of +1 the defect can capture a hole from the valence-band top, which frees 1.86 eV. The atoms then move, by 2.6 amu^½ Å in mass-weighted distance, and give 0.63 eV to phonons, so the emission peaks at 1.23 eV. Of that relaxation, 0.25 eV is the correction for the cell's size, mostly for the ions' polarisation beyond it. The motion and its forces are only those within the cell. By the forces that set off that motion, the phonons' mean energy is 47 meV, and so the Huang–Rhys factor is 13. That makes the band 0.40 eV wide at half its height in the cold, and 0.48 eV at 300 K. The two states' parabolas cross 0.61 eV up, which is the classical barrier to capture without light. Any error in HSE06's gap passes into these energies. Stiff modes rule the phonons' mean energy, so the Huang–Rhys factor is a lower bound. This isn't the light of a transition within Pt's own d or f shells, which wasn't calculated. The hole is taken from its band's edge, though by this method it first traps itself in this crystal, by perhaps 0.25 eV, which would lower the zero-phonon line by as much. In our tests in GaN, this method's emission peaks were 0.15 to 0.9 eV too low.", "At a charge of −2, but for the move of the conduction-band bottom to HSE06's, electrons are bound hardly more deeply than in the perfect crystal, if at all, and may lie on the host. So that charge isn't counted. Whether a charge more negative than −1 is stable isn't known, since that turns on an energy that this method can't give.", "These numbers aren't settled, and are only for information. With the Fermi level at the valence-band top, the formation energy came out at 8.03 eV at a charge of −2. Counted from the valence-band top, the runs put the level (−1/−2) at 3.00 eV.", "O₂ is taken as no richer than at 1000 K and 1 bar, and all else is at 0 K. With the Fermi level less than 0.91 eV above the valence-band top its energy is below zero, so it would form until it had pushed the Fermi level back.", "By this method, the last electron at a charge of −1 is bound hardly more deeply, if at all, than one that traps itself in the perfect crystal, which gains 0.44 eV with its self-interaction avoided. So it may belong or pass to the host, and that charge may not be stable. Each charge's spin was chosen at a k-point that splits degenerate levels, and in PBEsol unless another came close there, so a higher one may be the true one. Only the nearest neighbours are listed, so longer bonds may be left out. In such a compound of Pt, HSE06's gap may be too wide as well as too narrow, and the levels' depths err with it. The edges' error also passes into the formation energies of charged states, and of those with a shallow or localised carrier."]}, "run_times": {"this_property": ["Our DFT code, r²SCAN single point, 7 runs: from 14 s (20 atoms, 36 k-points) to 1.9 min (80 atoms, 1 k-point, spin-polarised) on 4 vCPUs, summing to 6.7 min.", "Our DFT code, HSE06 single point (20 atoms, 32 k-points): 90 s on 16 vCPUs (AMD EPYC).", "Our DFT code, r²SCAN single point with band energies (20 atoms, 72 k-points, bands at 4 k-points): 20 s on 4 vCPUs (AMD EPYC).", "Our DFT code, r²SCAN DFPT Γ-point phonons, permittivity and Born charges with their ground state (20 atoms, 75 k-points, further k-points of its own for the field's response): 84 s on 16 vCPUs (AMD EPYC).", "pydefect, finite-size charge corrections, 23 runs: 2 to 5 s each on 4 vCPUs, summing to 63 s.", "Its runs, timed or not, include those on the perfect crystal, and any on an element, but not those behind its hull of competing phases."]}}